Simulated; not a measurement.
{"formula": "CaCo2Ga", "space_group": "R-3m", "property": "magnetic moments under pressure", "method": {"name": "r²SCAN, from cells of slightly less and more volume with the shape and atoms relaxed, at 0 K", "program": "dft", "known_error": "In our tests of r²SCAN on three strongly magnetic metals, the net moment's fall with pressure was within 12% of the measured one in two of them, but three times too small in YFe₂, and in 29 crystals whose d ln m/d ln V was 1 or more, another meta-GGA found no magnetic order in half, and typically differed by a factor of two in the rest."}, "notes": ["The remaining notes are on the crystal's structure and ground state.", "r²SCAN puts the magnetic metals Cr, Fe and Co too low in energy beside many of their compounds, so one that has been made can seem unstable, most of all where that element is among its competing phases.", "r²SCAN can give a metal moments that are too large, or that the real one lacks, and can choose the wrong order."], "caution": "The crystal's structure or ground state is in some doubt; see the notes after the results.", "values": {"log_moment_slope_with_log_volume": 0.65, "hydrostatic_bulk_modulus_GPa": 71.8}, "structure": {"cell": {"a": 4.132, "c": 15.286}, "sites": [["Ca", "3a", 0, 0, 0], ["Co", "6c", 0, 0, 0.1794], ["Ga", "3b", 0, 0, 0.5]], "relaxed_in": "r²SCAN", "starting_structure": "a calculated one from the Alexandria database"}, "ground_state": {"method": "r²SCAN", "program": "dft", "energy_above_hull_meV_per_atom": 101, "magnetic_order": "antiferromagnetic", "kind_of_order_is_decided_in_this_method": false}, "notes_on_the_results": {"notes": ["With 2% less and more volume (steps of 0.02 in ln V), and the shape and atoms relaxed, in the same magnetic order, the pressure changes by +1.49 and −1.38 GPa, which is a bulk modulus of 71.8 GPa. Each 1% of volume changes a by 0.22% and c by 0.55%.", "The integral of the spin density's size, which is 0.97 μB per atom, changes by −1.31% when squeezed and by +1.29% when stretched, so d ln m/d ln V is 0.65.", "The remaining notes are on the crystal's structure and ground state.", "The magnetic order is undecided, since the lowest states are too close to rank with confidence."]}, "run_times": {"this_property": ["r²SCAN relaxation in a fixed cell, 5 runs (8 atoms, 722 k-points, spin-polarised): from 12 s (1 step) to 27 s (3 steps) on 16 vCPUs (Intel Xeon), summing to 90 s."]}}